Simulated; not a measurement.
{"series": "A molecule breaks one of a surface atom's bonds (the etchant: MeOH; the proton's relay: none; the surface: α-cristobalite SiO₂(101) with 4.9 single silanols per nm²; the site: 1; the atom's end groups at first: F; the kind of bond: one to the solid; the earlier steps' gas: HF)", "what_changes": "the number of earlier steps on that atom", "about": "These values are gathered from the members' own records, and the series may have further members that aren't given here. A pair of members is compared in the methods that have both. The methods disagree on it if two put it in opposite orders, each by more than any stated margin, and it's otherwise too close to tell if one is within that margin. Signs are counted likewise. A percentage is null where the mean size is within the margin. Agreement between methods doesn't show that they're right.", "quantities": [{"quantity": "the barrier from the lowest earlier minimum on the surface to the saddle, in eV", "methods_and_checks": ["Plane-wave PAW DFT on slabs in VASP 6.6.1, with no zero-point terms. A learned potential proposed the structures, r²SCAN+rVV10 converged them, and any other method is a single point on those. Where 17 saddles from the same search were set against experiments, mostly for small molecules on silicon and metals, r²SCAN+rVV10's energy from the gas was off by 0.38 eV on average (70% of their mean size), and too low in 16. Against seven measured activation energies of eliminations from silanes, halodisilanes and germanes in the gas, r²SCAN+rVV10 with zero-point terms was off by 0.18 eV on average (8%), and missed our mark on the changes between like reactions (0.28 eV off, or about 100% of their mean size). On those molecules ωB97M-V (7%) and CCSD(T) (5%) met our marks. The highest step of one atom's removal didn't predict the measured activation energies of eight whole etches of Si and SiO₂, and missed our mark. Three of those, all by halogens or their atoms, had a stage for which no path to a stable product was found, and the other five were off by 0.8 eV on average (about 80%). These checks, and any counts of repeated searches, are from calculations in our DFT code, another code. The quickest 26 of 28 steps that were searched afresh in both codes had the same sort of outcome, though in one a search found only a part of the path. Their r²SCAN+rVV10 barriers and other energies differed by a mean 0.018 eV (under 2%), and by at most 0.05 eV but for two reaction energies (0.13 and 0.28 eV), whose searches probably found different products. The other 2 weren't compared. RPBE has no dispersion term, so can put a state that dispersion binds, as it does a large adsorbed molecule, far too high. The methods' agreement is therefore also counted without it. A value “on a cluster” is a hybrid's on the slab, corrected to the named method on a cluster that is cut from it, and so isn't independent of that hybrid's."], "members": [{"member": "0, (*O)₃SiF, bond to *O (a back bond)", "note": "Its own record lists a doubt.", "r²SCAN+rVV10": 1.53, "CCSD(T) on a cluster": 1.75, "HSE06-D3(BJ)": 1.62, "rev-vdW-DF2": 1.52, "RPBE": 1.93, "ωB97M-V on a cluster": 1.66}, {"member": "1, (*O)₂SiF₂, bond to *O (a back bond)", "note": "Its own record lists a doubt.", "r²SCAN+rVV10": 1.21, "CCSD(T) on a cluster": 1.45, "HSE06-D3(BJ)": 1.33, "rev-vdW-DF2": 1.2, "RPBE": 1.61, "ωB97M-V on a cluster": 1.35}, {"member": "2, (*O)SiF₃, bond to *O (a back bond)", "note": "Its own record lists a doubt. Its path starts after some of the surface's atoms have changed their bonds, whose barrier wasn't calculated.", "r²SCAN+rVV10": 1.17, "CCSD(T) on a cluster": 1.47, "HSE06-D3(BJ)": 1.36, "rev-vdW-DF2": 1.23, "RPBE": 2.01, "ωB97M-V on a cluster": 1.33}], "agreement": {"margin": 0.03, "all methods but CCSD(T) on a cluster and RPBE and ωB97M-V on a cluster": {"on_each_member's_sign": {"agree": 3, "disagree": 0}, "on_each_pair's_order": {"agree": 2, "disagree": 0, "too_close_to_tell": 1}}, "all methods": {"on_each_member's_sign": {"agree": 3, "disagree": 0}, "on_each_pair's_order": {"agree": 1, "disagree": 2}}, "HSE06-D3(BJ) against r²SCAN+rVV10": {"on_each_member's_sign": {"agree": 3, "disagree": 0}, "on_each_pair's_order": {"agree": 2, "disagree": 0, "too_close_to_tell": 1}, "mean_difference": 0.133, "mean_absolute_difference_as_percent_of_the_mean_size": 10.2, "mean_absolute_difference_in_changes_between_members_as_percent_of_their_mean_size": 27.8}, "rev-vdW-DF2 against r²SCAN+rVV10": {"on_each_member's_sign": {"agree": 3, "disagree": 0}, "on_each_pair's_order": {"agree": 2, "disagree": 0, "too_close_to_tell": 1}, "mean_difference": 0.0133, "mean_absolute_difference_as_percent_of_the_mean_size": 2.0, "mean_absolute_difference_in_changes_between_members_as_percent_of_their_mean_size": 19.4}, "CCSD(T) on a cluster against r²SCAN+rVV10": {"on_each_member's_sign": {"agree": 3, "disagree": 0}, "on_each_pair's_order": {"agree": 2, "disagree": 0, "too_close_to_tell": 1}, "mean_difference": 0.253, "mean_absolute_difference_as_percent_of_the_mean_size": 19.4, "mean_absolute_difference_in_changes_between_members_as_percent_of_their_mean_size": 22.2}, "RPBE against r²SCAN+rVV10": {"on_each_member's_sign": {"agree": 3, "disagree": 0}, "on_each_pair's_order": {"agree": 1, "disagree": 2}, "mean_difference": 0.547, "mean_absolute_difference_as_percent_of_the_mean_size": 41.9, "mean_absolute_difference_in_changes_between_members_as_percent_of_their_mean_size": 122.2}, "ωB97M-V on a cluster against r²SCAN+rVV10": {"on_each_member's_sign": {"agree": 3, "disagree": 0}, "on_each_pair's_order": {"agree": 2, "disagree": 0, "too_close_to_tell": 1}, "mean_difference": 0.143, "mean_absolute_difference_as_percent_of_the_mean_size": 11.0, "mean_absolute_difference_in_changes_between_members_as_percent_of_their_mean_size": 8.3}}}, {"quantity": "the largest rise on the whole way from the reactants to the products, any desorption included, in eV", "methods_and_checks": ["Plane-wave PAW DFT on slabs in VASP 6.6.1, with no zero-point terms. A learned potential proposed the structures, r²SCAN+rVV10 converged them, and any other method is a single point on those. Where 17 saddles from the same search were set against experiments, mostly for small molecules on silicon and metals, r²SCAN+rVV10's energy from the gas was off by 0.38 eV on average (70% of their mean size), and too low in 16. Against seven measured activation energies of eliminations from silanes, halodisilanes and germanes in the gas, r²SCAN+rVV10 with zero-point terms was off by 0.18 eV on average (8%), and missed our mark on the changes between like reactions (0.28 eV off, or about 100% of their mean size). On those molecules ωB97M-V (7%) and CCSD(T) (5%) met our marks. The highest step of one atom's removal didn't predict the measured activation energies of eight whole etches of Si and SiO₂, and missed our mark. Three of those, all by halogens or their atoms, had a stage for which no path to a stable product was found, and the other five were off by 0.8 eV on average (about 80%). These checks, and any counts of repeated searches, are from calculations in our DFT code, another code. The quickest 26 of 28 steps that were searched afresh in both codes had the same sort of outcome, though in one a search found only a part of the path. Their r²SCAN+rVV10 barriers and other energies differed by a mean 0.018 eV (under 2%), and by at most 0.05 eV but for two reaction energies (0.13 and 0.28 eV), whose searches probably found different products. The other 2 weren't compared. RPBE has no dispersion term, so can put a state that dispersion binds, as it does a large adsorbed molecule, far too high. The methods' agreement is therefore also counted without it. A value “on a cluster” is a hybrid's on the slab, corrected to the named method on a cluster that is cut from it, and so isn't independent of that hybrid's."], "members": [{"member": "0, (*O)₃SiF, bond to *O (a back bond)", "note": "Its own record lists a doubt.", "r²SCAN+rVV10": 1.53, "CCSD(T) on a cluster": 1.75, "HSE06-D3(BJ)": 1.62, "rev-vdW-DF2": 1.52, "RPBE": 1.93, "ωB97M-V on a cluster": 1.66}, {"member": "1, (*O)₂SiF₂, bond to *O (a back bond)", "note": "Its own record lists a doubt.", "r²SCAN+rVV10": 1.21, "CCSD(T) on a cluster": 1.45, "HSE06-D3(BJ)": 1.33, "rev-vdW-DF2": 1.2, "RPBE": 1.61, "ωB97M-V on a cluster": 1.35}, {"member": "2, (*O)SiF₃, bond to *O (a back bond)", "note": "Its own record lists a doubt. Its path starts after some of the surface's atoms have changed their bonds, whose barrier wasn't calculated.", "r²SCAN+rVV10": 1.17, "CCSD(T) on a cluster": 1.47, "HSE06-D3(BJ)": 1.36, "rev-vdW-DF2": 1.23, "RPBE": 2.01, "ωB97M-V on a cluster": 1.33}], "agreement": {"margin": 0.03, "all methods but CCSD(T) on a cluster and RPBE and ωB97M-V on a cluster": {"on_each_member's_sign": {"agree": 3, "disagree": 0}, "on_each_pair's_order": {"agree": 2, "disagree": 0, "too_close_to_tell": 1}}, "all methods": {"on_each_member's_sign": {"agree": 3, "disagree": 0}, "on_each_pair's_order": {"agree": 1, "disagree": 2}}, "HSE06-D3(BJ) against r²SCAN+rVV10": {"on_each_member's_sign": {"agree": 3, "disagree": 0}, "on_each_pair's_order": {"agree": 2, "disagree": 0, "too_close_to_tell": 1}, "mean_difference": 0.133, "mean_absolute_difference_as_percent_of_the_mean_size": 10.2, "mean_absolute_difference_in_changes_between_members_as_percent_of_their_mean_size": 27.8}, "rev-vdW-DF2 against r²SCAN+rVV10": {"on_each_member's_sign": {"agree": 3, "disagree": 0}, "on_each_pair's_order": {"agree": 2, "disagree": 0, "too_close_to_tell": 1}, "mean_difference": 0.0133, "mean_absolute_difference_as_percent_of_the_mean_size": 2.0, "mean_absolute_difference_in_changes_between_members_as_percent_of_their_mean_size": 19.4}, "CCSD(T) on a cluster against r²SCAN+rVV10": {"on_each_member's_sign": {"agree": 3, "disagree": 0}, "on_each_pair's_order": {"agree": 2, "disagree": 0, "too_close_to_tell": 1}, "mean_difference": 0.253, "mean_absolute_difference_as_percent_of_the_mean_size": 19.4, "mean_absolute_difference_in_changes_between_members_as_percent_of_their_mean_size": 22.2}, "RPBE against r²SCAN+rVV10": {"on_each_member's_sign": {"agree": 3, "disagree": 0}, "on_each_pair's_order": {"agree": 1, "disagree": 2}, "mean_difference": 0.547, "mean_absolute_difference_as_percent_of_the_mean_size": 41.9, "mean_absolute_difference_in_changes_between_members_as_percent_of_their_mean_size": 122.2}, "ωB97M-V on a cluster against r²SCAN+rVV10": {"on_each_member's_sign": {"agree": 3, "disagree": 0}, "on_each_pair's_order": {"agree": 2, "disagree": 0, "too_close_to_tell": 1}, "mean_difference": 0.143, "mean_absolute_difference_as_percent_of_the_mean_size": 11.0, "mean_absolute_difference_in_changes_between_members_as_percent_of_their_mean_size": 8.3}}}, {"quantity": "the saddle's energy from the gas, in eV", "methods_and_checks": ["Plane-wave PAW DFT on slabs in VASP 6.6.1, with no zero-point terms. A learned potential proposed the structures, r²SCAN+rVV10 converged them, and any other method is a single point on those. Where 17 saddles from the same search were set against experiments, mostly for small molecules on silicon and metals, r²SCAN+rVV10's energy from the gas was off by 0.38 eV on average (70% of their mean size), and too low in 16. Against seven measured activation energies of eliminations from silanes, halodisilanes and germanes in the gas, r²SCAN+rVV10 with zero-point terms was off by 0.18 eV on average (8%), and missed our mark on the changes between like reactions (0.28 eV off, or about 100% of their mean size). On those molecules ωB97M-V (7%) and CCSD(T) (5%) met our marks. The highest step of one atom's removal didn't predict the measured activation energies of eight whole etches of Si and SiO₂, and missed our mark. Three of those, all by halogens or their atoms, had a stage for which no path to a stable product was found, and the other five were off by 0.8 eV on average (about 80%). These checks, and any counts of repeated searches, are from calculations in our DFT code, another code. The quickest 26 of 28 steps that were searched afresh in both codes had the same sort of outcome, though in one a search found only a part of the path. Their r²SCAN+rVV10 barriers and other energies differed by a mean 0.018 eV (under 2%), and by at most 0.05 eV but for two reaction energies (0.13 and 0.28 eV), whose searches probably found different products. The other 2 weren't compared. RPBE has no dispersion term, so can put a state that dispersion binds, as it does a large adsorbed molecule, far too high. The methods' agreement is therefore also counted without it. A value “on a cluster” is a hybrid's on the slab, corrected to the named method on a cluster that is cut from it, and so isn't independent of that hybrid's."], "members": [{"member": "0, (*O)₃SiF, bond to *O (a back bond)", "note": "Its own record lists a doubt.", "r²SCAN+rVV10": 0.77, "CCSD(T) on a cluster": 1.04, "HSE06-D3(BJ)": 0.91, "rev-vdW-DF2": 0.8, "RPBE": 1.59, "ωB97M-V on a cluster": 0.94}, {"member": "1, (*O)₂SiF₂, bond to *O (a back bond)", "note": "Its own record lists a doubt.", "r²SCAN+rVV10": 0.4, "CCSD(T) on a cluster": 0.66, "HSE06-D3(BJ)": 0.54, "rev-vdW-DF2": 0.44, "RPBE": 1.22, "ωB97M-V on a cluster": 0.56}, {"member": "2, (*O)SiF₃, bond to *O (a back bond)", "note": "Its own record lists a doubt. Its path starts after some of the surface's atoms have changed their bonds, whose barrier wasn't calculated.", "r²SCAN+rVV10": 0.4, "CCSD(T) on a cluster": 0.73, "HSE06-D3(BJ)": 0.62, "rev-vdW-DF2": 0.5, "RPBE": 1.7, "ωB97M-V on a cluster": 0.59}], "agreement": {"margin": 0.03, "all methods but CCSD(T) on a cluster and RPBE and ωB97M-V on a cluster": {"on_each_member's_sign": {"agree": 3, "disagree": 0}, "on_each_pair's_order": {"agree": 2, "disagree": 0, "too_close_to_tell": 1}}, "all methods": {"on_each_member's_sign": {"agree": 3, "disagree": 0}, "on_each_pair's_order": {"agree": 1, "disagree": 1, "too_close_to_tell": 1}}, "HSE06-D3(BJ) against r²SCAN+rVV10": {"on_each_member's_sign": {"agree": 3, "disagree": 0}, "on_each_pair's_order": {"agree": 2, "disagree": 0, "too_close_to_tell": 1}, "mean_difference": 0.167, "mean_absolute_difference_as_percent_of_the_mean_size": 31.8, "mean_absolute_difference_in_changes_between_members_as_percent_of_their_mean_size": 21.6}, "rev-vdW-DF2 against r²SCAN+rVV10": {"on_each_member's_sign": {"agree": 3, "disagree": 0}, "on_each_pair's_order": {"agree": 2, "disagree": 0, "too_close_to_tell": 1}, "mean_difference": 0.0567, "mean_absolute_difference_as_percent_of_the_mean_size": 10.8, "mean_absolute_difference_in_changes_between_members_as_percent_of_their_mean_size": 18.9}, "CCSD(T) on a cluster against r²SCAN+rVV10": {"on_each_member's_sign": {"agree": 3, "disagree": 0}, "on_each_pair's_order": {"agree": 2, "disagree": 0, "too_close_to_tell": 1}, "mean_difference": 0.287, "mean_absolute_difference_as_percent_of_the_mean_size": 54.8, "mean_absolute_difference_in_changes_between_members_as_percent_of_their_mean_size": 18.9}, "RPBE against r²SCAN+rVV10": {"on_each_member's_sign": {"agree": 3, "disagree": 0}, "on_each_pair's_order": {"agree": 1, "disagree": 1, "too_close_to_tell": 1}, "mean_difference": 0.98, "mean_absolute_difference_as_percent_of_the_mean_size": 187.3, "mean_absolute_difference_in_changes_between_members_as_percent_of_their_mean_size": 129.7}, "ωB97M-V on a cluster against r²SCAN+rVV10": {"on_each_member's_sign": {"agree": 3, "disagree": 0}, "on_each_pair's_order": {"agree": 2, "disagree": 0, "too_close_to_tell": 1}, "mean_difference": 0.173, "mean_absolute_difference_as_percent_of_the_mean_size": 33.1, "mean_absolute_difference_in_changes_between_members_as_percent_of_their_mean_size": 8.1}}}, {"quantity": "the adsorption energy, in eV", "methods_and_checks": ["Plane-wave PAW DFT on slabs in VASP 6.6.1, with no zero-point terms. A learned potential proposed the structures, r²SCAN+rVV10 converged them, and any other method is a single point on those. Where 17 saddles from the same search were set against experiments, mostly for small molecules on silicon and metals, r²SCAN+rVV10's energy from the gas was off by 0.38 eV on average (70% of their mean size), and too low in 16. Against seven measured activation energies of eliminations from silanes, halodisilanes and germanes in the gas, r²SCAN+rVV10 with zero-point terms was off by 0.18 eV on average (8%), and missed our mark on the changes between like reactions (0.28 eV off, or about 100% of their mean size). On those molecules ωB97M-V (7%) and CCSD(T) (5%) met our marks. The highest step of one atom's removal didn't predict the measured activation energies of eight whole etches of Si and SiO₂, and missed our mark. Three of those, all by halogens or their atoms, had a stage for which no path to a stable product was found, and the other five were off by 0.8 eV on average (about 80%). These checks, and any counts of repeated searches, are from calculations in our DFT code, another code. The quickest 26 of 28 steps that were searched afresh in both codes had the same sort of outcome, though in one a search found only a part of the path. Their r²SCAN+rVV10 barriers and other energies differed by a mean 0.018 eV (under 2%), and by at most 0.05 eV but for two reaction energies (0.13 and 0.28 eV), whose searches probably found different products. The other 2 weren't compared. RPBE has no dispersion term, so can put a state that dispersion binds, as it does a large adsorbed molecule, far too high. The methods' agreement is therefore also counted without it. A value “on a cluster” is a hybrid's on the slab, corrected to the named method on a cluster that is cut from it, and so isn't independent of that hybrid's."], "members": [{"member": "0, (*O)₃SiF, bond to *O (a back bond)", "note": "Its own record lists a doubt.", "r²SCAN+rVV10": -0.76, "CCSD(T) on a cluster": -0.71, "HSE06-D3(BJ)": -0.71, "rev-vdW-DF2": -0.72, "RPBE": -0.35, "ωB97M-V on a cluster": -0.71}, {"member": "1, (*O)₂SiF₂, bond to *O (a back bond)", "note": "Its own record lists a doubt.", "r²SCAN+rVV10": -0.81, "CCSD(T) on a cluster": -0.78, "HSE06-D3(BJ)": -0.79, "rev-vdW-DF2": -0.77, "RPBE": -0.39, "ωB97M-V on a cluster": -0.78}, {"member": "2, (*O)SiF₃, bond to *O (a back bond)", "note": "Its own record lists a doubt. Its path starts after some of the surface's atoms have changed their bonds, whose barrier wasn't calculated.", "r²SCAN+rVV10": -0.76, "CCSD(T) on a cluster": -0.74, "HSE06-D3(BJ)": -0.74, "rev-vdW-DF2": -0.73, "RPBE": -0.31, "ωB97M-V on a cluster": -0.74}], "agreement": {"margin": 0.03, "all methods but CCSD(T) on a cluster and RPBE and ωB97M-V on a cluster": {"on_each_member's_sign": {"agree": 3, "disagree": 0}, "on_each_pair's_order": {"agree": 2, "disagree": 0, "too_close_to_tell": 1}}, "all methods": {"on_each_member's_sign": {"agree": 3, "disagree": 0}, "on_each_pair's_order": {"agree": 2, "disagree": 0, "too_close_to_tell": 1}}, "HSE06-D3(BJ) against r²SCAN+rVV10": {"on_each_member's_sign": {"agree": 3, "disagree": 0}, "on_each_pair's_order": {"agree": 2, "disagree": 0, "too_close_to_tell": 1}, "mean_difference": 0.03, "mean_absolute_difference_as_percent_of_the_mean_size": 3.9, "mean_absolute_difference_in_changes_between_members_as_percent_of_their_mean_size": 60.0}, "rev-vdW-DF2 against r²SCAN+rVV10": {"on_each_member's_sign": {"agree": 3, "disagree": 0}, "on_each_pair's_order": {"agree": 2, "disagree": 0, "too_close_to_tell": 1}, "mean_difference": 0.0367, "mean_absolute_difference_as_percent_of_the_mean_size": 4.7, "mean_absolute_difference_in_changes_between_members_as_percent_of_their_mean_size": 20.0}, "CCSD(T) on a cluster against r²SCAN+rVV10": {"on_each_member's_sign": {"agree": 3, "disagree": 0}, "on_each_pair's_order": {"agree": 2, "disagree": 0, "too_close_to_tell": 1}, "mean_difference": 0.0333, "mean_absolute_difference_as_percent_of_the_mean_size": 4.3, "mean_absolute_difference_in_changes_between_members_as_percent_of_their_mean_size": 60.0}, "RPBE against r²SCAN+rVV10": {"on_each_member's_sign": {"agree": 3, "disagree": 0}, "on_each_pair's_order": {"agree": 2, "disagree": 0, "too_close_to_tell": 1}, "mean_difference": 0.427, "mean_absolute_difference_as_percent_of_the_mean_size": 54.9, "mean_absolute_difference_in_changes_between_members_as_percent_of_their_mean_size": 80.0}, "ωB97M-V on a cluster against r²SCAN+rVV10": {"on_each_member's_sign": {"agree": 3, "disagree": 0}, "on_each_pair's_order": {"agree": 2, "disagree": 0, "too_close_to_tell": 1}, "mean_difference": 0.0333, "mean_absolute_difference_as_percent_of_the_mean_size": 4.3, "mean_absolute_difference_in_changes_between_members_as_percent_of_their_mean_size": 60.0}}}, {"quantity": "the reaction energy, in eV", "methods_and_checks": ["Plane-wave PAW DFT on slabs in VASP 6.6.1, with no zero-point terms. A learned potential proposed the structures, r²SCAN+rVV10 converged them, and any other method is a single point on those. Where 17 saddles from the same search were set against experiments, mostly for small molecules on silicon and metals, r²SCAN+rVV10's energy from the gas was off by 0.38 eV on average (70% of their mean size), and too low in 16. Against seven measured activation energies of eliminations from silanes, halodisilanes and germanes in the gas, r²SCAN+rVV10 with zero-point terms was off by 0.18 eV on average (8%), and missed our mark on the changes between like reactions (0.28 eV off, or about 100% of their mean size). On those molecules ωB97M-V (7%) and CCSD(T) (5%) met our marks. The highest step of one atom's removal didn't predict the measured activation energies of eight whole etches of Si and SiO₂, and missed our mark. Three of those, all by halogens or their atoms, had a stage for which no path to a stable product was found, and the other five were off by 0.8 eV on average (about 80%). These checks, and any counts of repeated searches, are from calculations in our DFT code, another code. The quickest 26 of 28 steps that were searched afresh in both codes had the same sort of outcome, though in one a search found only a part of the path. Their r²SCAN+rVV10 barriers and other energies differed by a mean 0.018 eV (under 2%), and by at most 0.05 eV but for two reaction energies (0.13 and 0.28 eV), whose searches probably found different products. The other 2 weren't compared. RPBE has no dispersion term, so can put a state that dispersion binds, as it does a large adsorbed molecule, far too high. The methods' agreement is therefore also counted without it. A value “on a cluster” is a hybrid's on the slab, corrected to the named method on a cluster that is cut from it, and so isn't independent of that hybrid's."], "members": [{"member": "0, (*O)₃SiF, bond to *O (a back bond)", "note": "Its own record lists a doubt. It's to the lowest product found, which is at another bond or site than the path. The path's own is +0.34 eV in r²SCAN+rVV10.", "r²SCAN+rVV10": -0.23, "HSE06-D3(BJ)": -0.13, "rev-vdW-DF2": -0.19, "RPBE": 0.45}, {"member": "1, (*O)₂SiF₂, bond to *O (a back bond)", "note": "Its own record lists a doubt. It's to the lowest product found, which is at another bond or site than the path. The path's own is -0.12 eV in r²SCAN+rVV10.", "r²SCAN+rVV10": -0.28, "HSE06-D3(BJ)": -0.23, "rev-vdW-DF2": -0.26, "RPBE": 0.15}, {"member": "2, (*O)SiF₃, bond to *O (a back bond)", "note": "Its own record lists a doubt. Its path starts after some of the surface's atoms have changed their bonds, whose barrier wasn't calculated. It's to the lowest product found. The path's own is +0.22 eV in r²SCAN+rVV10.", "r²SCAN+rVV10": 0.13, "HSE06-D3(BJ)": 0.19, "rev-vdW-DF2": 0.08, "RPBE": -0.16}], "agreement": {"margin": 0.03, "all methods but RPBE": {"on_each_member's_sign": {"agree": 3, "disagree": 0}, "on_each_pair's_order": {"agree": 3, "disagree": 0}}, "all methods": {"on_each_member's_sign": {"agree": 0, "disagree": 3}, "on_each_pair's_order": {"agree": 1, "disagree": 2}}, "HSE06-D3(BJ) against r²SCAN+rVV10": {"on_each_member's_sign": {"agree": 3, "disagree": 0}, "on_each_pair's_order": {"agree": 3, "disagree": 0}, "mean_difference": 0.07, "mean_absolute_difference_as_percent_of_the_mean_size": 32.8, "mean_absolute_difference_in_changes_between_members_as_percent_of_their_mean_size": 12.2}, "rev-vdW-DF2 against r²SCAN+rVV10": {"on_each_member's_sign": {"agree": 3, "disagree": 0}, "on_each_pair's_order": {"agree": 3, "disagree": 0}, "mean_difference": 0.00333, "mean_absolute_difference_as_percent_of_the_mean_size": 17.2, "mean_absolute_difference_in_changes_between_members_as_percent_of_their_mean_size": 22.0}, "RPBE against r²SCAN+rVV10": {"on_each_member's_sign": {"agree": 0, "disagree": 3}, "on_each_pair's_order": {"agree": 1, "disagree": 2}, "mean_difference": 0.273, "mean_absolute_difference_as_percent_of_the_mean_size": 218.8, "mean_absolute_difference_in_changes_between_members_as_percent_of_their_mean_size": 236.6}}}]}